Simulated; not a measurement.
{"formula": "La2Cu2O5", "space_group": "Ima2", "property": "relaxed structure and formation energy", "method": {"name": "r²SCAN", "program": "dft", "known_error": "On oxides and halides in our tests, it missed measured formation enthalpies by 0.07 eV per atom and volumes by 1% on average. Its competing phases and elements may have used any of our builds. Put on one zero, their energies agreed within 0.13 meV per atom in nine of ten, but about one magnetic run in fifty ended in another state."}, "notes": ["A learned potential took the relaxation's first steps, and DFT finished it. No distortion of lower symmetry was looked for, except any that an order of spins or orbitals brings, so the crystal may be unstable against one.", "The hull is built from a list of measured and predicted phases of these elements, in the same method. Most of those were relaxed by a learned potential and then loosely by DFT, which in a few left the potential's cell as it was.", "In our tests the cohesive energies of 22 transition metals missed by 0.4 eV per atom on average, and a compound carries its elements' errors in proportion.", "A label such as Cu1 counts that element's sites, in the structure's order.", "The formation energy is relative to double hcp La, fcc Cu and O₂ molecules.", "Without a U, r²SCAN can turn an insulating oxide or halide with moments into a metal.", "r²SCAN can give a metal moments that are too large, or that the real one lacks, and can choose the wrong order."], "caution": "Some of these results are doubtful; see the notes after them.", "structure": {"cell": {"a": 16.539, "b": 5.353, "c": 5.338}, "sites": [["La", "8c", 0.1117, 0.0028, 0], ["Cu", "4a", 0, 0, 0.5016], ["Cu", "4b", 0.25, 0.534, 0.0434], ["O", "4b", 0.25, 0.5708, 0.4246], ["O", "8c", 0.0046, 0.7483, 0.2538], ["O", "8c", 0.139, 0.0202, 0.4996]], "relaxed_in": "r²SCAN", "before_relaxation": {"source": "a calculated one from the Materials Project", "space_group": "Ima2", "cell": {"a": 16.131, "b": 5.56, "c": 5.37}, "sites": [["La", "8c", 0.1138, 0.0118, 0], ["Cu", "4a", 0, 0, 0.4954], ["Cu", "4b", 0.25, 0.5349, 0.0276], ["O", "4b", 0.25, 0.6009, 0.4127], ["O", "8c", 0.0116, 0.7452, 0.2482], ["O", "8c", 0.137, 0.0608, 0.4761]]}}, "values": {"formation_energy_eV_per_atom": -2.332, "energy_above_hull_meV_per_atom": 75, "cohesive_energy_eV_per_atom": 5.65, "band_gap_eV": 0.0, "states_at_fermi_level_per_eV_per_atom": 0.06, "unenhanced_sommerfeld_coefficient_mJ_per_K2_per_mol_of_atoms": 0.15, "density_g_per_cm3": 6.81, "volume_Å3_per_atom": 13.13, "magnetic_order": "antiferromagnetic", "kind_of_order_is_decided_in_this_method": false, "net_moment_μB_per_formula_unit": 0.0, "dimensions_of_bonding": 3, "is_polar": true, "nearest_neighbours_Å": {"Cu–O": 1.87, "La–O": 2.36}, "neighbours": {"La": "9 O at 2.36 to 2.84 Å", "Cu1": "6 O (4 at 1.89 and 2 at 2.30 Å) [CuO₆ octahedron, uneven bonds]", "Cu2": "4 O (2 at 1.87, 1 at 2.04 and 1 at 2.21 Å) [CuO₄, with angles of 96, 98, 101 and 157°]", "O1": "2 Cu at 2.04 and 2.21 Å and 2 La at 2.36 Å", "O2": "2 Cu at 1.89 Å (175° apart) and 4 La at 2.58 to 2.70 Å", "O3": "2 Cu at 1.87 and 2.30 Å (166° apart) and 4 La (1 at 2.59, 2 at 2.71 and 1 at 2.84 Å)"}, "shortest_distances_of_other_pairs_Å": {"La–Cu": 3.24, "Cu–Cu": 3.53, "La–La": 3.7}, "lowest_mixture_of_other_formulas": [{"formula": "La2CuO4", "space_group": "I4/mmm", "share_of_atoms": 0.778, "formation_energy_eV_per_atom": -2.874, "structure_is_from": "the Materials Project"}, {"formula": "CuO", "space_group": "C2/c", "share_of_atoms": 0.222, "formation_energy_eV_per_atom": -0.771, "structure_is_from": "the Materials Project"}], "energy_above_that_mixture_meV_per_atom": 75}, "measured": ["Measured on La2Cu2O5 (Pbam): volume 12.44 Å³/atom (10 K, diffraction).", "Measured on La2Cu2O5 (Pbam): volume 12.52 Å³/atom (296 K, diffraction)."], "notes_on_the_results": {"notes": ["The states at the Fermi level are averaged over about 0.1 eV. Its bands overlap so little that this average may be what gives it most of them, so they and the Sommerfeld coefficient are only rough.", "Through its 9 O, La shares faces with 5 La and 4 Cu, edges with 2 Cu, and corners with 9 La and 2 Cu. Through its 6 O, Cu1 shares faces with 8 La, and corners with 6 Cu (Cu–O–Cu 166 to 175°). Through its 4 O, Cu2 shares edges with 4 La, and corners with 4 La and 4 Cu (Cu–O–Cu 112 to 166°).", "Another structure of this formula, a measured one (COD 2005541) in space group Pbam, lies 60 meV per atom below the crystal. That structure has a formation energy of −2.392 eV per atom and 12.4 Å³ per atom, and is listed with 18 atoms in its primitive cell. On its own mesh of k-points, that structure's gap is 0.7 eV in r²SCAN (a full calculation may find another magnetic order, and a gap that differs by about 1 eV).", "The magnetic order is undecided, since the lowest states are too close to rank with confidence.", "It has no gap, as the valence and conduction bands overlap, by at least 0.09 eV."]}, "run_times": {"relaxation_and_ground_state": ["The learned potential PET-MAD, first guess at the structure, which DFT may not use (18 atoms): 15 s on 4 vCPUs (AMD EPYC).", "r²SCAN single point, 2 runs (18 atoms): 24 s (144 k-points, light settings) and 30 s (36 k-points, spin-polarised) on 4 vCPUs (AMD EPYC).", "r²SCAN single point, 15 runs (spin-polarised): from 14 s (18 atoms, 144 k-points, light settings) to 1.8 min (18 atoms, 392 k-points) on 16 vCPUs (AMD EPYC), summing to 8.2 min.", "r²SCAN relaxation, 4 runs (spin-polarised): from 45 s (18 atoms, 147 k-points, 7 steps) to 2.1 min (18 atoms, 147 k-points, 10 steps) on 16 vCPUs (AMD EPYC), summing to 5.0 min.", "r²SCAN single point with band energies, 2 runs (36 atoms, 196 k-points, spin-polarised): 64 s (bands at 15 k-points) and 3.0 min (bands at 120 k-points) on 16 vCPUs (AMD EPYC).", "Together these used 4.7 vCPU-hours."]}}